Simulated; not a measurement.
{"formula": "CaLaNiFeO6", "space_group": "Pc", "property": "electric field gradients and quadrupole couplings", "method": {"name": "r²SCAN+U (U = 2.4 eV on Ni and 2.5 eV on Fe)", "program": "our DFT code", "known_error": "In our tests on 74 crystals, none a known magnet or with a U, 83 quadrupole couplings lay typically 10% from the measured ones, but small ones can be far off, and in four salts with nearly degenerate d orbitals Fe's Mössbauer splittings were mostly 1.6 to 3 times too large."}, "notes": ["The gradients are for atoms at rest. Vzz is the tensor's principal value of largest size. A coupling is the size of eQVzz/h, for the isotope's tabulated quadrupole moment Q (Stone, IAEA, INDC(NDS)-0833, 2021). A site's number counts its element's sites in the structure's order.", "The gradient at Ni is less sure than the known error says. In our repeats of gradients over 0.3 × 10²¹ V/m² that passed our other checks, our DFT code's and VASP's sizes differed by over a quarter at 17 of 48 sites of Ni and 12 of 44 of Ir, against 4% of all others.", "The gradients are those of the magnetic state, whose order, uneven filling of the orbitals or slight distortion can give a site a gradient or an asymmetry that the structure's symmetry forbids. Where it makes a site's atoms differ, the largest is given. An NQR line leaves out the hyperfine field of that order, which would split it.", "The remaining notes are on the crystal's structure and ground state.", "r²SCAN+U can choose the wrong magnetic order, or give one to a crystal that really has none."], "caution": "The crystal's structure or ground state is in some doubt; see the notes after the results.", "values": {"sites": {"Ca": {"Vzz_1e21_V_per_m2": -1.92, "asymmetry": 0.47, "isotope": "43Ca", "quadrupole_coupling_size_MHz": 1.89, "highest_NQR_line_MHz": 0.396}, "La": {"Vzz_1e21_V_per_m2": -8.79, "asymmetry": 0.58, "Vzz_axis": "at 39° to its shortest bond (to O)", "isotope": "139La", "quadrupole_coupling_size_MHz": 43.8, "highest_NQR_line_MHz": 9.05}, "Ni": {"Vzz_1e21_V_per_m2": -0.23, "asymmetry": 0.72, "isotope": "61Ni", "quadrupole_coupling_size_MHz": 0.918, "highest_NQR_line_MHz": 0.497}, "Fe": {"Vzz_1e21_V_per_m2": -0.26, "asymmetry": 0.56}, "O1": {"Vzz_1e21_V_per_m2": 11.5, "asymmetry": 0.13, "isotope": "17O", "quadrupole_coupling_size_MHz": 7.14, "highest_NQR_line_MHz": 2.13}, "O2": {"Vzz_1e21_V_per_m2": 11.7, "asymmetry": 0.09, "isotope": "17O", "quadrupole_coupling_size_MHz": 7.23, "highest_NQR_line_MHz": 2.16}, "O3": {"Vzz_1e21_V_per_m2": 11.5, "asymmetry": 0.12, "isotope": "17O", "quadrupole_coupling_size_MHz": 7.11, "highest_NQR_line_MHz": 2.13}, "O4": {"Vzz_1e21_V_per_m2": 11.6, "asymmetry": 0.09, "isotope": "17O", "quadrupole_coupling_size_MHz": 7.2, "highest_NQR_line_MHz": 2.16}, "O5": {"Vzz_1e21_V_per_m2": 11.5, "asymmetry": 0.1, "isotope": "17O", "quadrupole_coupling_size_MHz": 7.11, "highest_NQR_line_MHz": 2.13}, "O6": {"Vzz_1e21_V_per_m2": 11.6, "asymmetry": 0.14, "isotope": "17O", "quadrupole_coupling_size_MHz": 7.2, "highest_NQR_line_MHz": 2.15}}}, "structure": {"cell": {"a": 5.405, "b": 5.4, "c": 9.333, "beta": 125.29}, "sites": [["Ca", "2a", 0, 0.2135, 0], ["La", "2a", 0.4894, 0.2725, 0.5005], ["Ni", "2a", 0.7422, 0.2516, 0.2498], ["Fe", "2a", 0.2431, 0.2501, 0.7508], ["O", "2a", 0.0037, 0.4606, 0.7875], ["O", "2a", 0.0567, 0.0215, 0.2815], ["O", "2a", 0.4146, 0.4732, 0.2128], ["O", "2a", 0.4817, 0.0312, 0.7196], ["O", "2a", 0.5572, 0.2576, 0.9939], ["O", "2a", 0.9408, 0.2375, 0.5064]], "relaxed_in": "r²SCAN+U (U = 2.4 eV on Ni and 2.5 eV on Fe)", "starting_structure": "a calculated one from the Materials Project"}, "ground_state": {"method": "r²SCAN+U", "program": "our DFT code", "energy_above_hull_meV_per_atom": 0, "magnetic_order": "ferromagnetic"}, "notes_on_the_results": {"notes": ["At Ca, Ni, Fe, O1, O2, O3, O4, O5 and O6, a coarser mesh of k-points may change the gradient by up to a quarter, or by 0.04 × 10²¹ V/m² where it is small.", "The remaining notes are on the crystal's structure and ground state.", "The electrons with a U may settle in several states, and this is the lowest that a search found in this cell.", "The crystal comes out as a metal with its U, which suits insulators: a U favours moments, and an order of charges or orbitals that would open a gap can be missed."]}, "run_times": {"this_property": ["Our DFT code, r²SCAN+U single point with electric field gradients, 2 runs (20 atoms, spin-polarised): 2.0 min (392 k-points) and 4.0 min (840 k-points) on 16 vCPUs (AMD EPYC)."]}}